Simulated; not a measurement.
{"formula": "CrVW2O8", "space_group": "Cmmm", "property": "a calculation that gave no result", "of": {"calculation": "a slab", "settings": {"faces": 3, "most_electrons": 3000, "hybrid_electrons": 1200, "states": true, "thickness": 12, "hybrid": true}, "face": "(1 3 0)"}, "method": {"name": "a slab, for the crystal as relaxed in r²SCAN+U (U = 1 eV on Cr, 1 eV on V and 3 eV on W)", "program": "dft"}, "notes": ["Those differ slightly, which adds to the error of any difference between the runs, and can by itself fail a check.", "The remaining notes are on the crystal's structure and ground state.", "The gap in r²SCAN+U may be too narrow, but a U on Mo or W can also open a gap in a crystal that is really a metal.", "The magnetic orders were compared without spin–orbit coupling, which is strong on W, and can change which is lowest.", "r²SCAN+U can choose the wrong magnetic order, or give one to a crystal that really has none."], "caution": "The crystal's structure or ground state is in some doubt; see the notes after the results.", "structure": {"cell": {"a": 6.386, "b": 6.486, "c": 6.259}, "sites": [["Cr", "2a", 0, 0, 0], ["V", "2d", 0, 0, 0.5], ["W", "4l", 0, 0.5, 0.2485], ["O", "4i", 0, 0.3052, 0], ["O", "4j", 0, 0.3051, 0.5], ["O", "8o", 0.2013, 0, 0.2466]], "relaxed_in": "r²SCAN+U (U = 1 eV on Cr, 1 eV on V and 3 eV on W)", "starting_structure": "a calculated one, made by putting other elements into a structure from the Materials Project or the Crystallography Open Database and relaxing it with the learned potential PET-OMat"}, "ground_state": {"method": "r²SCAN+U", "program": "dft", "energy_above_hull_meV_per_atom": 0, "magnetic_order": "ferromagnetic"}, "notes_on_the_results": {"notes": ["The slab of (1 3 0) gave no values. A run needed more time or memory than it was given.", "The remaining notes are on the crystal's structure and ground state.", "The gap depends on the magnetic order: on the k-points of the final runs in r²SCAN+U, an order with opposed spins at +6.0 meV per Cr or V or W atom has a gap about 0.4 eV wider than the given order's.", "A U works against bonds between atoms of Mo or W, and favours moments in their place. In this crystal, atoms of Mo or W have moments, and their polyhedra share edges or faces. Not all such neighbours really bond. But if these do, their moments, their couplings and the gap may be false, and a form with shorter bonds may be more stable. An oxide may also seem much more stable than it is: of 36 with such moments, the U lowered the energy above the hull in 28, and by over 100 meV per atom in 11."]}, "run_times": {"this_calculation": ["The learned potential PET-OMat, first guess at the structure, which DFT may not use (12 atoms): 9 s on 4 vCPUs (AMD EPYC).", "The learned potential PET-OMat, screening and relaxations of candidate slabs, 3 runs (at most 96 atoms): from 58 s (1 face) to 6.6 min (13 faces) on 16 vCPUs, summing to 8.8 min.", "r²SCAN+U relaxation in a fixed cell, 5 runs (spin-polarised): from 97 s (12 atoms, 320 k-points, 7 steps) to 11 min (48 atoms, 16 k-points, cell with vacuum, 32 steps) on 16 vCPUs, summing to 25 min.", "r²SCAN+U single point, 2 runs (12 atoms, spin-polarised): 16 s (275 k-points) and 26 s (320 k-points) on 4 vCPUs (AMD EPYC).", "r²SCAN+U single point, 3 runs (spin-polarised): from 37 s (12 atoms, 1,620 k-points) to 5.0 min (48 atoms, 81 k-points, cell with vacuum) on 16 vCPUs, summing to 8.1 min.", "r²SCAN+U single point, with its SCF unconverged, 2 runs (96 atoms, 15 k-points, spin-polarised, cell with vacuum): 2.8 to 2.9 h each on 16 vCPUs (Intel Xeon).", "r²SCAN+U single point, out of memory (96 atoms, 15 k-points, spin-polarised, cell with vacuum): 3 s on 32 vCPUs (AMD EPYC).", "r²SCAN+U single point with band energies, 2 runs (12 atoms, bands at 1 k-point, spin-polarised): 7 s (64 k-points) and 11 s (245 k-points) on 4 vCPUs (AMD EPYC).", "HSE06 single point with band energies (12 atoms, 64 k-points, bands at 3 k-points, spin-polarised): 41 s on 16 vCPUs (AMD EPYC).", "PBEsol+U single point, 2 runs (12 atoms, 32 k-points, spin-polarised): 5 to 6 s each on 4 vCPUs (AMD EPYC).", "PBEsol+U search for the lowest filling of the orbitals (12 atoms, 32 k-points, spin-polarised, light settings): 32 s on 4 vCPUs (AMD EPYC).", "HSE06 single point with band energies (12 atoms, 64 k-points, bands at 3 k-points, spin-polarised): 75 s on 16 vCPUs (AMD EPYC).", "Together these used 102 vCPU-hours."]}}